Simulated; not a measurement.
{"formula": "Cs2SnP2Se6", "space_group": "P2_1/c", "property": "relaxed structure and ground state", "method": {"name": "SCAN", "program": "VASP 6.6.1", "in_general": "The crystal is relaxed with density functional theory in VASP, a plane-wave PAW code, using SCAN, a meta-GGA functional, with spin. DFT starts from a learned potential's guess (PET-MAD or PET-OMat) where that lies near the starting structure, and from the starting structure too where the guess goes far. A few collinear magnetic orders are tried wherever a moment survives, and the relaxation keeps the starting symmetry unless such an order lowers it. All this is at 0 K, for perfectly ordered crystals, without zero-point energy, spin–orbit coupling, a Hubbard U or long-range dispersion forces. VASP gives the energies, forces and stresses, and our own optimiser moves the atoms and the cell, with the stress corrected for the finite cutoff."}, "structure": {"cell": {"a": 10.198, "b": 12.998, "c": 11.355, "beta": 94.44}, "sites": [["Cs", "4e", 0.1149, 0.1646, 0.1048], ["Cs", "4e", 0.343, 0.6555, 0.8414], ["Sn", "4e", 0.2834, 0.0225, 0.7268], ["P", "4e", 0.0171, 0.0399, 0.4139], ["P", "4e", 0.4681, 0.5781, 0.4655], ["Se", "4e", -0.0021, 0.5793, 0.7759], ["Se", "4e", 0.1497, 0.6475, 0.1144], ["Se", "4e", 0.2057, 0.1141, 0.4305], ["Se", "4e", 0.2507, 0.5643, 0.4451], ["Se", "4e", 0.4607, 0.1943, 0.9115], ["Se", "4e", 0.4611, 0.0936, 0.2101]], "relaxed_in": "SCAN", "starting_structure": "a measured one from the Crystallography Open Database", "before_relaxation": {"space_group": "P2_1/c", "cell": {"a": 10.23, "b": 12.99, "c": 10.95, "beta": 94.53}, "sites": [["Cs", "4e", 0.114, 0.1658, 0.0978], ["Cs", "4e", 0.3426, 0.6563, 0.8407], ["Sn", "4e", 0.2774, 0.0184, 0.7303], ["P", "4e", 0.022, 0.0396, 0.4123], ["P", "4e", 0.4707, 0.5792, 0.4663], ["Se", "4e", 0.0004, 0.5792, 0.7695], ["Se", "4e", 0.1366, 0.6526, 0.1178], ["Se", "4e", 0.2126, 0.1068, 0.4346], ["Se", "4e", 0.2551, 0.5718, 0.4591], ["Se", "4e", 0.4426, 0.1911, 0.9076], ["Se", "4e", 0.4643, 0.094, 0.217]]}}, "values": {"volume_Å3_per_atom": 34.1, "density_g_per_cm3": 4.07, "formation_energy_eV_per_atom": -0.692, "band_gap_eV": 2.28, "least_direct_gap_eV": 2.28, "magnetic_order": "none"}, "measured": ["Measured at 293 K: a = 10.230 Å, b = 12.990 Å, c = 10.950 Å and β = 94.53° (Haynes et al., Journal of the American Chemical Society, 2017; COD 4131436). The relaxed volume is 3.5% larger. In the measured cell, the relaxed fractional coordinates put every atom within 0.20 Å of its measured place. One Cs atom's nearest Sn in the measured crystal lies at 4.40 Å, and in the relaxed one those two lie 4.31 Å apart. Either the calculation or the measurement may be at fault, since published coordinates are often much less sure than the cell."], "notes_on_the_results": {"notes": ["Relaxed Cs₂SnP₂Se₆: space group P2_1/c, 44 atoms in the primitive cell, 34.10 Å³ per atom, 4.07 g/cm³", "Neighbours: Cs1 has 11 Se at 3.65 to 4.52 Å [1 more Se at 5.10 Å]. Cs2 has 9 Se at 3.66 to 4.04 Å [1 more Se at 4.68 Å]. Sn has 5 Se (4 at 2.77 to 3.05 and 1 at 3.47 Å) [1 more Se at 3.60 Å]. P1 and P2 have 3 Se at 2.15 to 2.22 Å and 1 P at 2.25 to 2.27 Å. Se1 has 1 P at 2.20 Å, 1 Sn at 2.96 Å (P–Se–Sn 82°) and 4 Cs (3 at 3.68 to 3.95 and 1 at 4.52 Å). Se2 has 1 P at 2.21 Å, 1 Sn at 2.85 Å (P–Se–Sn 85°) and 4 Cs at 3.80 to 4.34 Å. Se3 has 1 P at 2.15 Å and 3 Cs (1 at 3.65, 1 at 3.80 and 1 at 3.93 Å). Se4 and Se6 have 1 P at 2.18 to 2.22 Å, 1 Sn at 2.77 to 3.05 Å (P–Se–Sn 80 to 86°) and 3 Cs at 3.75 to 3.96 Å. Se5 has 1 P at 2.15 Å, 1 Sn at 3.47 Å and 3 Cs (1 at 3.66, 1 at 3.85 and 1 at 4.31 Å). The shortest Sn–P distance is 3.44 Å and Cs–P 3.92 Å.", "Formation energy: −0.692 eV per atom, from bcc Cs (space group Im-3m), grey Sn (space group Fd-3m), black P (space group Cmce; measured enthalpies usually start from red P or else from white P, which lies higher) and trigonal Se (space group P3_121).", "Magnetism: no moments survive from a start with parallel spins.", "Band gap (SCAN): 2.28 eV, direct, at Γ."]}, "run_times": {"this_calculation": ["The learned potential PET-MAD, first guess at the structure, which DFT may not use (44 atoms): 12 s on 4 vCPUs (AMD EPYC).", "VASP, SCAN single point, 2 runs (44 atoms): 17 min (4 k-points, spin-polarised, light settings) and 28 min (16 k-points) on 16 vCPUs (AMD EPYC).", "The learned potential PET-OMat, finite-difference Hessian to precondition DFT's relaxation (44 atoms): 17 s on 4 vCPUs (AMD EPYC).", "VASP, SCAN relaxation (44 atoms, 4 k-points, 7 steps): 61 min on 16 vCPUs (AMD EPYC).", "VASP, SCAN single point with band energies (44 atoms, 8 k-points, bands at 44 k-points): 93 min on 16 vCPUs (Intel Xeon).", "Together these used 53 vCPU-hours."]}}